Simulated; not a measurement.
{"formula": "TaNiRuPt", "space_group": "Pmmm", "property": "optical response and colour of a metal", "method": {"name": "r²SCAN", "program": "dft", "known_error": "In our tests on 21 metals, its reflectance near 633 nm missed the measured one by 4 percentage points in the median, but by 19 to 28 in copper, TiN and AuAl₂, and in an earlier test by 38 in VN."}, "notes": ["The spectrum is that of independent particles, without local fields or spin–orbit coupling. The free electrons' damping isn't calculated, but taken as 0.1 eV. The transitions between bands are smeared by 0.1 eV, and their lifetimes, which would smooth peaks and dips, are left out.", "A reflectance is a flat surface's at normal incidence, and the colour is that of its mirror reflection in daylight. They and ε are means over polarisations. The film is free-standing and has that mean ε, and the sunlight is AM1.5G. The sphere is far smaller than the wavelength, and a value for a range is a mean over photon energy.", "These are the figures of the magnetic order that is given, and can change much with that order. The plasma energy and colour can be far off if the moments are false.", "The lowest plasmon is taken as the first energy at which ε₁ rises through zero with an ε₂ under 2, or under 5 if that zero is sharp. The strongest peak of energy loss can lie far higher. Over 8 eV ε₁ often grazes zero, so the plasmon can be many eV wide, and another zero could have counted. Its energy hasn't been tested against measurement."], "caution": "The crystal's structure or ground state is in some doubt; see the notes after the results.", "values": {"unscreened_plasma_energy_of_free_electrons_eV": 3.99, "least_unscreened_plasma_energy_over_polarisations_eV": 3.29, "polarisation_of_plasmon_and_onset": "along c", "lowest_plasmon_eV": 14.59, "interband_onset_eV": null, "reflectance_percent": {"450 nm": 62, "550 nm": 62, "633 nm": 62, "650 nm": 62}, "permittivity_at_633_nm": {"ε1": 12, "ε2": 42}, "interband_ε2": {"0.5 eV": 27, "0.75 eV": 29, "1 eV": 28, "1.25 eV": 35, "1.5 eV": 37, "2 eV": 42, "3 eV": 27, "5 eV": 9.3}, "colour_CIELAB": {"L*": 83, "a*": 0, "b*": 0, "C*": 1}, "sunlight_absorbed_by_an_opaque_piece_percent": 39, "daylight_through_a_10_nm_film_percent": 9, "width_of_hyperbolic_range_eV": 0.0, "absorption_of_a_small_sphere_in_water_um2_per_um3": {"400 to 700 nm": 7.5, "700 to 1350 nm": 2.5}, "mean_interband_ε2_from_800_to_2500_nm": 31}, "structure": {"cell": {"a": 3.709, "b": 3.775, "c": 4.02}, "sites": [["Ta", "1a", 0, 0, 0], ["Ni", "1g", 0, 0.5, 0.5], ["Ru", "1f", 0.5, 0.5, 0], ["Pt", "1d", 0.5, 0, 0.5]], "relaxed_in": "r²SCAN", "starting_structure": "a calculated one from the Alexandria database"}, "ground_state": {"method": "r²SCAN", "program": "dft", "energy_above_hull_meV_per_atom": 12, "magnetic_order": "ferromagnetic"}, "notes_on_the_results": {"notes": ["The free electrons' plasma energy is 3.99 eV (3.3 along a, 3.6 along b and 4.9 along c). The plasmon is given for light polarised along c, where the crystal conducts best. That polarisation's ε₁ first rises through zero at 0.93 eV, but with an ε₂ of 29 that is too damped to count as a plasmon. The lowest zero that is sharp, or has little loss, is the plasmon at 14.59 eV.", "Up to 8 eV, the mean ε₂ of the transitions between bands has a local peak of 44 at 1.8 eV. For light polarised along c, the ε₂ of the transitions between bands is already over 1 at 0.3 eV, the lowest energy that is looked at, so no onset is given. A clear window, in which it stays under 1 just above the plasmon, is looked for only where the plasmon lies under 5 eV.", "At 633 nm, depending on the polarisation, it reflects 63% along a, 62% along b and 61% along c, a contrast of 2 points.", "The absorption of a small sphere of it in water has no strong, clear peak between 0.5 and 5 eV, but rises to 48 μm² per μm³ by 5 eV. The sphere's plasmon needs ε₁ near −3.5 and a small ε₂.", "From 2.70 eV to 3.50 eV, ε₁ is negative for one polarisation and positive for another, and that is the widest of several such stretches. But to count as hyperbolic it has to be larger in size than ε₂ in both, and no such range is 0.05 eV wide. Within that stretch it comes nearest at 3.16 eV, where ε is −9.9 + 27i along a, −4.2 + 28i along b and 5.5 + 22i along c.", "The remaining notes are on the crystal's structure and ground state.", "DFT often gives a metal weak moments that the real one lacks, so this one's may not be real."]}, "run_times": {"this_property": ["r²SCAN single point with independent-particle optics (4 atoms, 4,050 k-points, 2,025-point k-mesh for the optics, 72 bands, k·p interpolation between the k-points, spin-polarised): 54 s on 16 vCPUs (AMD EPYC)."]}}